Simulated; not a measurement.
{"title": "The residual resistivity of Pt2Al3 (space group P-3m1) with vacancies on sites of Al, 6.0 for each 100 of all its sites, which is 10% of its Al sites", "composition, at.%": {"Al": 57.4, "Pt": 42.6}, "the perfect crystal": "Pt2Al3 (space group P-3m1), P-3m1 (164)", "series": ["The residual resistivity of Pt2Al3 (space group P-3m1) with vacancies on sites of Al", "The residual resistivity of Pt2Al3 (space group P-3m1) with defects, about 6 for each 100 of all the crystal's sites", "The residual resistivity of aluminides with vacancies on sites of Al, about 6 for each 100 of all the crystal's sites"], "method": "The Kubo–Greenwood formula, summed by our own script on the levels and velocities of plane-wave PAW DFT in VASP 6.6.1, in r²SCAN, PBEsol and LDA, all on structures that PBEsol relaxed at 400 eV on 2×2×2 k-points. Each method has one self-consistent run on each cell, on 8 other inequivalent k-points, at 400 eV, with a Gaussian smearing of 0.1 eV and the PBE PAW datasets Al and Pt. The runs have no spin, and no moments were tried. A periodic cell conducts perfectly by itself, so each one's conductivity, as a mean over directions, was summed with an added scattering rate η of 0.1 to 0.5 eV (a Lorentzian's half width), and fitted to 1/(ρ + aη) + cη. The result is the cells' mean ρ, and the extrapolation is our own. The atoms are at rest, so it leaves out phonons, as well as grain boundaries, surfaces, spin–orbit coupling and localisation beyond the cell.", "structures found by": "Three supercells of different shapes each had 120 Al and 80 Pt sites. In each, 12 random Al atoms were taken out. Each cell was shaken and relaxed on the learned potential PET-MAD, and PBEsol then relaxed its atoms and its cell. The disorder is frozen in, and wasn't annealed. We didn't calculate whether the crystal would hold so much, or would hold it in this form, so a real film may instead have other defects, clusters or a second phase.", "our tests": "We compared about 680 of our results with about 3 defects for each 100 sites, in PBEsol, with the dilute limit by another method and program, which they needn't match exactly. In hosts with ample carriers, about 530 defects with no spin gave a median of 0.99 times that limit, with four fifths between 0.78 and 1.22 times, and all between 0.3 and 2.5. Another 70 weak scatterers, whose limit is under 5 µΩ·cm, gave 0.8 to 2.3 times, and 34 that were run with spin 0.2 to 1.9. In semimetals and other hosts with few carriers, 46 gave 0.1 to 3.3 times. That leaves out the cases that we call unresolved and ten whose guests lay in another place, and no larger amount was compared. The functionals share these errors, so their spread is no bound on them.", "lab check": "This method narrowly passed its lab check on crystals. r²SCAN (or PBEsol, for three with moments) was off by a factor of 1.32 on average, where our limit for passing is 1.35, against the measured residual resistivities of 21 crystals with 2 to 26% of vacancies or solutes. It gave 0.6 to 1.3 times the measured value, but 3.5 times for one nitride whose perfect crystal is unstable. It put in the right order all ten pairs that differ only in amount, and whose measured values differ by over 20%. None had interstitials or exchanged atoms, and none was of NiAl, TiN, Ru, Mo, Rh or Ir.", "doubts": ["Spin–orbit coupling, which these values lack, raised the resistivity of a lone defect of their sort by 19% in our other runs."], "results": {"r²SCAN": {"the residual resistivity, in µΩ·cm": 49.2, "the same from each cell alone, µΩ·cm": [42.3, 49.5, 55.8], "the same from η of 0.2 to 0.6 eV, µΩ·cm": 51.9, "the same for the perfect crystal, which should give zero, µΩ·cm": 0.6, "states at the Fermi level, per eV and atom": 0.27, "the perfect crystal's states there": 0.16}, "PBEsol": {"the residual resistivity, in µΩ·cm": 45.4, "the same from each cell alone, µΩ·cm": [38.4, 45.3, 52.4], "the same from η of 0.2 to 0.6 eV, µΩ·cm": 48.2, "the same for the perfect crystal, which should give zero, µΩ·cm": 0.8, "states at the Fermi level, per eV and atom": 0.29, "the perfect crystal's states there": 0.16}, "LDA": {"the residual resistivity, in µΩ·cm": 44.8, "the same from each cell alone, µΩ·cm": [37.6, 44.8, 51.9], "the same from η of 0.2 to 0.6 eV, µΩ·cm": 47.6, "the same for the perfect crystal, which should give zero, µΩ·cm": 0.8, "states at the Fermi level, per eV and atom": 0.29, "the perfect crystal's states there": 0.16}}, "the methods' range, as % of their mean": 9, "the resistivity over the number of defects for each 100 of all the sites, µΩ·cm": {"r²SCAN": 8.2, "PBEsol": 7.6, "LDA": 7.5}, "each element's rough share of the states at the Fermi level within the atoms' spheres, in r²SCAN, %": {"Al": 19, "Pt": 81}, "the relaxed cells, in PBEsol": {"density, g/cm³": 9.88, "the perfect crystal's density, g/cm³": 9.86, "swelling over the perfect crystal with as many sites, % by volume (unsure by 0.5 points or more)": -1.9, "the largest principal strain of any cell against the perfect crystal, at equal volumes, % (unsure by up to 2 points)": 1.1, "rms move of the atoms from their sites, Å": 0.1, "shortest and typical distance from an atom of the first element to the nearest of the second, Å": {"Pt–Pt": [2.79, 2.91], "Pt–Al": [2.44, 2.49], "Al–Al": [2.79, 2.86]}}, "the first cell": {"vectors, Å": [[4.158, -7.196, 10.415], [-12.464, -7.207, -0.012], [6.204, -10.78, -10.391]], "atoms, Å": [["Al", -0.05, -21.58, 0.15], ["Al", -0.15, -19.26, 3.31], ["Al", -2.07, -13.18, -8.54], ["Al", -2.11, -17.98, -5.16], ["Al", -2.1, -15.58, -1.83], ["Al", 0.03, -16.75, -3.34], ["Al", -2.09, -18.03, 0.1], ["Al", -2.11, -15.58, 3.36], ["Al", -0.01, -16.78, 1.85], ["Al", -4.17, -14.4, -5.19], ["Al", -4.14, -11.91, -1.81], ["Al", -2.1, -13.18, -3.33], ["Al", -4.22, -14.39, -0.13], ["Al", -4.19, -11.96, 3.37], ["Al", -2.09, -13.13, 1.83], ["Al", -4.16, -14.4, 5.2], ["Al", -4.11, -11.92, 8.53], ["Al", -1.93, -13.13, 7.13], ["Al", -6.25, -10.78, -5.18], ["Al", -6.2, -8.41, -1.81], ["Al", -4.15, -9.58, -3.35], ["Al", -6.24, -10.77, -0.02], ["Al", -6.21, -8.43, 3.37], ["Al", -4.09, -9.58, 1.83], ["Al", -6.18, -10.78, 5.35], ["Al", 0.13, -19.26, -1.88], ["Al", -8.29, -7.22, -0.06], ["Al", -2.07, -15.6, -7.03], ["Al", -6.17, -6.03, 1.82], ["Al", 2.07, -17.99, 0.02], ["Al", 2.07, -15.56, 3.36], ["Al", 4.15, -16.8, 1.86], ["Al", 0.01, -14.39, -5.15], ["Al", -0.05, -11.92, -1.81], ["Al", 2.2, -13.15, -3.32], ["Al", -0.02, -14.36, -0.03], ["Al", -0.02, -11.94, 3.34], ["Al", 2.04, -13.13, 1.81], ["Al", -0.01, -14.38, 5.18], ["Al", -2.23, -5.91, -3.26], ["Al", -2.1, -10.79, -5.25], ["Al", -2.11, -8.39, -1.82], ["Al", -0.03, -9.57, -3.34], ["Al", -2.09, -8.35, 3.38], ["Al", -0.09, -9.53, 1.8], ["Al", -2.12, -10.78, 5.32], ["Al", 4.03, -19.11, -1.89], ["Al", -0.01, -9.73, 7.14], ["Al", 2.09, -15.61, -7.04], ["Al", -2.03, -6.05, 1.81], ["Al", 2.12, -17.99, -4.88], ["Al", 2.19, -15.64, -1.89], ["Al", -1.97, -10.86, 10.21], ["Al", 0.04, -12.02, -7.03], ["Al", 2.08, -13.29, -8.59], ["Al", 6.23, -17.99, -0.02], ["Al", 6.22, -15.57, 3.37], ["Al", 4.15, -9.63, -8.56], ["Al", 6.04, -13.14, -3.28], ["Al", 4.14, -14.33, -0.1], ["Al", 4.14, -11.95, 3.34], ["Al", 6.2, -13.15, 1.84], ["Al", 2.07, -10.81, -5.17], ["Al", 1.98, -8.33, -1.81], ["Al", 4.22, -9.73, -3.28], ["Al", 2.06, -10.77, -0.14], ["Al", 2.03, -8.37, 3.37], ["Al", 4.09, -9.55, 1.82], ["Al", 2.1, -10.74, 5.35], ["Al", 2.26, -8.5, 8.5], ["Al", 4.15, -14.38, 5.21], ["Al", 0.0, -4.74, -1.88], ["Al", 2.03, -5.99, -3.34], ["Al", -0.04, -4.82, 3.39], ["Al", 2.05, -5.96, 1.83], ["Al", -0.08, -7.14, 5.39], ["Al", 6.09, -15.63, -1.87], ["Al", 2.01, -5.97, 7.06], ["Al", -2.12, -3.7, -0.23], ["Al", 4.15, -12.05, -7.05], ["Al", 0.05, -2.5, 1.81], ["Al", -4.11, -21.57, 0.13], ["Al", -4.03, -19.27, 3.29], ["Al", 6.21, -10.81, -5.21], ["Al", -4.31, -16.73, -3.29], ["Al", 6.15, -10.75, -0.28], ["Al", -6.28, -15.58, 3.33], ["Al", -4.21, -16.79, 1.84], ["Al", 6.16, -10.77, 5.32], ["Al", -6.34, -15.73, 8.52], ["Al", -8.31, -9.58, -3.35], ["Al", 4.11, -7.19, -5.16], ["Al", -8.4, -11.98, -1.83], ["Al", -6.24, -13.31, -3.3], ["Al", -8.33, -14.37, -0.11], ["Al", -8.34, -11.99, 3.35], ["Al", -6.27, -13.17, 1.81], ["Al", 4.13, -7.24, 5.37], ["Al", -2.1, -22.79, -1.83], ["Al", -6.21, -13.22, 7.06], ["Al", -4.2, -19.24, -7.04], ["Al", -8.29, -9.6, 1.82], ["Al", 8.26, -14.37, -5.11], ["Al", -4.16, -19.21, -1.84], ["Al", -2.08, -20.37, -3.31], ["Al", 0.03, -0.05, -0.01], ["Al", -6.25, -15.44, -7.11], ["Al", -4.16, -16.85, -8.56], ["Pt", 0.04, -19.15, 0.85], ["Pt", -2.09, -13.19, -6.05], ["Pt", -2.09, -15.59, -4.32], ["Pt", -0.01, -16.77, -0.87], ["Pt", -2.1, -15.57, 0.88], ["Pt", -0.02, -16.79, 4.34], ["Pt", -4.15, -11.98, -4.32], ["Pt", -2.11, -13.15, -0.84], ["Pt", -4.16, -11.98, 0.88], ["Pt", -2.09, -13.2, 4.32], ["Pt", -4.14, -12.08, 6.06], ["Pt", -6.23, -6.08, -0.83], ["Pt", -2.08, -15.57, 6.09], ["Pt", -4.14, -9.55, -0.85], ["Pt", -6.18, -8.4, 0.9], ["Pt", -4.15, -9.57, 4.36], ["Pt", -0.06, -19.14, -4.35], ["Pt", 2.1, -20.43, -0.74], ["Pt", -2.09, -15.6, -9.51], ["Pt", 0.0, -16.8, -6.08], ["Pt", 2.05, -15.56, 0.88], ["Pt", -0.01, -9.6, -6.06], ["Pt", -0.02, -11.98, -4.31], ["Pt", 2.01, -13.2, -0.86], ["Pt", -0.05, -11.93, 0.87], ["Pt", 2.08, -13.17, 4.3], ["Pt", 0.0, -11.98, 5.95], ["Pt", -1.87, -6.11, -0.82], ["Pt", -2.1, -8.37, -4.35], ["Pt", -0.06, -9.53, -0.86], ["Pt", -2.11, -8.39, 0.87], ["Pt", -0.02, -9.57, 4.31], ["Pt", -2.03, -8.45, 6.07], ["Pt", 0.05, -9.53, 9.57], ["Pt", -4.1, -4.89, 0.84], ["Pt", -2.1, -5.98, 4.34], ["Pt", 2.06, -15.52, -4.36], ["Pt", 4.14, -16.79, -0.73], ["Pt", 4.17, -19.22, 0.91], ["Pt", 2.08, -13.23, -6.09], ["Pt", 6.23, -15.58, 0.89], ["Pt", 4.12, -9.57, -6.08], ["Pt", 4.14, -12.04, -4.47], ["Pt", 6.28, -13.24, -0.82], ["Pt", 4.13, -11.95, 0.84], ["Pt", 6.23, -13.16, 4.33], ["Pt", 2.06, -8.4, -4.32], ["Pt", 4.05, -9.52, -0.84], ["Pt", 1.99, -8.35, 0.9], ["Pt", 4.12, -9.57, 4.33], ["Pt", 1.98, -8.34, 6.05], ["Pt", 0.05, -2.48, -0.76], ["Pt", 4.11, -12.06, 6.05], ["Pt", 2.01, -5.95, -0.85], ["Pt", 0.01, -4.86, 0.89], ["Pt", 2.08, -5.99, 4.34], ["Pt", 6.19, -15.5, -4.33], ["Pt", 8.29, -16.8, -0.86], ["Pt", 4.14, -12.03, -9.53], ["Pt", 6.21, -13.21, -6.08], ["Pt", -4.27, -19.13, 0.83], ["Pt", -6.25, -13.18, -5.93], ["Pt", -6.28, -15.63, -4.44], ["Pt", -4.11, -16.81, -0.83], ["Pt", -6.28, -15.58, 0.84], ["Pt", -4.18, -16.81, 4.33], ["Pt", -6.19, -15.57, 6.03], ["Pt", -8.34, -9.62, -0.88], ["Pt", -8.36, -11.98, -4.34], ["Pt", -6.26, -13.11, -0.86], ["Pt", -8.36, -11.97, 0.87], ["Pt", -6.27, -13.18, 4.31], ["Pt", -8.32, -12.0, 6.07], ["Pt", -6.19, -13.2, 9.53], ["Pt", -10.35, -8.45, 0.86], ["Pt", -8.31, -9.61, 4.34], ["Pt", -4.17, -19.18, -4.31], ["Pt", -2.07, -20.39, -0.83], ["Pt", -2.08, -22.9, 0.85], ["Pt", -4.16, -16.81, -6.07]]}, "run_times": ["relaxations with the learned potential PET-MAD, and not DFT, 4 runs (188 to 200 atoms): 42 to 53 s each on 4 vCPUs (AMD EPYC).", "PBEsol relaxation, in VASP, 4 runs (188 to 200 atoms): 512 to 1,817 s each on 32 vCPUs (AMD EPYC, Intel Xeon).", "r²SCAN single point with optical matrix elements, in VASP, 6 runs (188 to 200 atoms): 1,196 to 2,332 s each on 32 vCPUs (AMD EPYC, Intel Xeon).", "PBEsol single point with optical matrix elements, in VASP, 6 runs (188 to 200 atoms): 607 to 1,844 s each on 32 vCPUs (AMD EPYC, Intel Xeon).", "LDA single point with optical matrix elements, in VASP, 6 runs (188 to 200 atoms): 803 to 1,881 s each on 32 vCPUs (AMD EPYC, Intel Xeon)."]}